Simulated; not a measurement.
{"formula": "Ca4MgSi2N6", "space_group": "Fddd", "property": "point defect", "of": {"defect": "Si vacancy"}, "method": {"name": "r²SCAN supercell at one k-point, searched from several starting structures in PBEsol, corrected for its size, and set against HSE06's band edges", "program": "VASP 6.6.1, with our DFT code for the band edges and the permittivity, and pydefect 0.10.1 for the correction", "known_error": "This sort of defect wasn't checked systematically, but donors' levels deeper than 0.1 eV were 0.4 eV from measured ones on average, and anion vacancies' 0.6 eV, and localised holes were up to 0.8 eV too deep; formation energies were 0.5 eV off for Schottky and Frenkel pairs, nearly all in halides, and a like calculation of neutral oxygen vacancies was 0.8 eV off."}, "notes": ["Charges from +2 to −4 were calculated, in a supercell of 78 atoms whose images lie 9.6 Å apart. There, at one mean-value k-point, away from Γ, VASP relaxed 52 defect structures with PBEsol, and then, with r²SCAN, the best at each charge that the defect held. A relaxation stops, often at its first step in the second functional, once it is predicted to gain under 4 meV more in the first or 8 meV in the second, and that gain is counted. One that runs out of steps may have up to 50 meV left. The size correction (after Kumagai and Oba) uses a static permittivity of 13 to 35 by axis.", "At a charge of −2 or above, the vacancy's holes can bond the anions around it in many ways. So further starting structures brought those anions together, or moved one towards the empty site. The most promising new structures, if any, were also relaxed in r²SCAN, and count where it finds them clearly lower. A still lower one isn't ruled out.", "The remaining notes are on the crystal's structure and ground state.", "The gap in r²SCAN is typically 20 to 30% too narrow, by our tests."], "caution": "Some of these results are doubtful; see the notes after them.", "values": {"host_band_gap_eV": 3.65, "stable_charges": [2, 1, 0, -1, -2, -3, -4], "transition_levels": [{"charges": "+2/+1", "above_valence_band_eV": 1.21, "below_conduction_band_eV": 2.44}, {"charges": "+1/0", "above_valence_band_eV": 1.58, "below_conduction_band_eV": 2.06}, {"charges": "0/-1", "above_valence_band_eV": 1.94, "below_conduction_band_eV": 1.7}, {"charges": "-1/-2", "above_valence_band_eV": 2.11, "below_conduction_band_eV": 1.54}, {"charges": "-2/-3", "above_valence_band_eV": 2.19, "below_conduction_band_eV": 1.45}, {"charges": "-3/-4", "above_valence_band_eV": 2.35, "below_conduction_band_eV": 1.29, "kind": "hole localised at the defect"}], "formation_energy_with_fermi_level_at_valence_band_top_eV": {"+2": 1.19, "+1": 2.4, "0": 3.98, "-1": 5.92, "-2": 8.03, "-3": 10.22, "-4": 12.58}, "formation_energy_with_fermi_level_in_mid_gap_eV": 3.98, "growth_for_these_energies": {"favours_the_defect": "most", "chemical_potentials_from_elements_at_0_K_eV": {"Si": -2.83}, "in_equilibrium_with": ["N₂ gas at 1000 K and 1 bar", "solid Ca₅Si₂N₆ from the Materials Project", "solid CaMg₃SiN₄ from the Materials Project"]}, "opposite_growth": {"chemical_potentials_from_elements_at_0_K_eV": {"Si": -0.8}, "in_equilibrium_with": ["solid CaSiN₂ from our own calculations", "solid CaMgSi from the Materials Project"], "adds_to_formation_energy_eV": 2.03}, "unpaired_electrons": {"+2": 0, "+1": 1, "0": 0, "-1": 1, "-2": 0, "-3": 1, "-4": 0}, "capture_of_a_carrier": {"charge_before": -1, "captures": "hole", "zero_phonon_line_eV": 1.94, "relaxation_energy_eV": 1.26, "mean_phonon_energy_meV": 43, "huang_rhys_factor": 29.3, "classical_barrier_to_nonradiative_capture_eV": 0.09, "emission_peak_if_radiative_eV": 0.68, "emission_width_at_300_K_eV": 0.67}}, "structure": {"origin_choice": 2, "cell": {"a": 7.559, "b": 9.624, "c": 19.273}, "sites": [["Ca", "16g", 0.125, 0.125, 0.2876], ["Ca", "16g", 0.125, 0.125, 0.4729], ["Mg", "8a", 0.125, 0.125, 0.125], ["Si", "16e", 0.4682, 0.125, 0.125], ["N", "16f", 0.125, 0.4852, 0.125], ["N", "32h", 0.0884, 0.371, 0.4481]], "relaxed_in": "r²SCAN", "starting_structure": "a guess, made by putting other elements into another crystal's structure, and relaxing or resizing it with learned potentials"}, "ground_state": {"method": "r²SCAN", "program": "our DFT code", "energy_above_hull_meV_per_atom": 0, "magnetic_order": "none"}, "notes_on_the_results": {"notes": ["Aligned by the mean electrostatic potential, HSE06's valence-band top lies 0.52 eV below r²SCAN's, and its conduction-band bottom 0.07 eV above r²SCAN's, whose gap is 3.05 eV with the supercell's settings. Unless it is said below, a deep level stays put while those edges move, so its depth changes by that edge's shift.", "At the level (−3/−4) the hole is localised on a pair of N that were 3.32 Å apart. Its energy is taken from the orbital that it empties, in the distorted cell with that orbital filled, since r²SCAN would spread it out, and moves with the valence-band top from r²SCAN to HSE06.", "At a charge of −4, its 4 nearest N (at first 1.72 to 1.79 Å away) move about 0.3 Å outwards. At a charge of −2, one N atom nearby moves 1.2 Å, and then has 1 N at 1.52 Å and 1 Si at 1.81 Å, while one other N atom moves 0.8 Å away from the site. At a charge of −1, with one unpaired electron and 74% of the atoms' spin on two N, one N atom nearby moves 1.2 Å, and then has 1 N at 1.40 Å, while one other N atom moves 0.8 Å away from the site. At a charge of 0, one N atom nearby moves 1.4 Å, into the empty site, and then has 2 N at 1.52 Å, while one other N atom moves 0.8 Å away from the site. At a charge of +1, with one unpaired electron and 49% of the atoms' spin on one N, one N atom nearby moves 1.5 Å, into the empty site, and then has 2 N at 1.41 Å, while one other N atom moves 0.8 Å away from the site. At a charge of −3 the defect has the localised hole. It is shared by two N, which close from 3.32 to 3.12 Å and hold 41% and 32% of its orbital.", "At a charge of −1 the defect can capture a hole from the valence-band top, which frees 1.94 eV. The atoms then move, by 6.1 amu^½ Å in mass-weighted distance, and give 1.26 eV to phonons, so the emission peaks at 0.68 eV. Of that relaxation, 0.29 eV is the correction for the cell's size, mostly for the ions' polarisation beyond it. The motion and its forces are only those within the cell. By the forces that set off that motion, the phonons' mean energy is 43 meV, and so the Huang–Rhys factor is 29. That makes the band 0.55 eV wide at half its height in the cold, and 0.67 eV at 300 K. The two states' parabolas cross 0.09 eV up, which is the classical barrier to capture without light. Any error in HSE06's gap passes into these energies. Stiff modes rule the phonons' mean energy, so the Huang–Rhys factor is a lower bound. The hole is taken from its band's edge, though by this method it first traps itself in this crystal, by perhaps 0.16 eV, which would lower the zero-phonon line by as much. In our tests in GaN, this method's emission peaks were 0.15 to 0.9 eV too low.", "By this method a hole also traps itself in the perfect crystal, by perhaps 0.16 eV, so no more than the rest of its depth binds it to the defect.", "N₂ is taken as no richer than at 1000 K and 1 bar, and all else is at 0 K. With the Fermi level less than 0.50 eV below the conduction-band bottom its energy is below zero, so it would form until it had pushed the Fermi level back.", "The size correction reaches 2.4 eV, so the energy at a charge of −4 is less sure. The charges −1, −2 and −3 are stable by 0.08 eV at most, which is within this method's error, so they may not all be stable. Its structure at a charge of +2 isn't described here, and may differ by bonds that are broken or made. Only the nearest neighbours are listed, so longer bonds may be left out. HSE06 often makes so wide a gap too narrow, by a few tenths of an eV or, in the widest, by over 2 eV, so levels may lie further from one edge or both than is given, and one just inside the true gap may be missed. The edges' error also passes into the formation energies of charged states, and of those with a shallow or localised carrier."]}, "run_times": {"this_property": ["Our DFT code, r²SCAN single point (26 atoms, 32 k-points): 11 s on 4 vCPUs (AMD EPYC).", "Our DFT code, HSE06 single point with band energies (26 atoms, 3×3×3 k-mesh, bands at 4 k-points): 97 s on 16 vCPUs (AMD EPYC).", "Our DFT code, r²SCAN single point with band energies (26 atoms, 63 k-points, bands at 4 k-points): 18 s on 4 vCPUs (AMD EPYC).", "Our DFT code, r²SCAN DFPT Γ-point phonons, permittivity and Born charges with their ground state (26 atoms, 32 k-points, further k-points of its own for the field's response): 43 s on 16 vCPUs (AMD EPYC).", "pydefect, finite-size charge corrections, 52 runs: 2 to 5 s each on 4 vCPUs, summing to 2.4 min.", "Its runs, timed or not, include those on the perfect crystal, and any on an element, but not those behind its hull of competing phases."]}}